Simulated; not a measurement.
{"formula": "CsLa2CuTeS3", "space_group": "Cmcm", "property": "effective masses", "method": {"name": "r²SCAN+rVV10 without spin–orbit coupling or phonons, as the bare bands' conductivity masses, averaged over each edge's carriers at 300 K", "program": "The DFT code and BoltzTraP2 26.3.1", "known_error": "We have no test on bands as narrow as its holes', whose masses depend strongly on the functional, and whose real carriers often hop as small polarons, while in our tests the electrons' masses of 12 semiconductors were 8% off HSE06's."}, "notes": ["A carrier's mass is the harmonic mean over directions.", "The distance to the next band is the least at one k-point, among the states within 0.1 eV of the edge.", "Spin–orbit coupling on its heavy atoms can change the masses markedly.", "Coordinates of k are in the reciprocal axes of the conventional cell.", "The remaining notes are on the crystal's structure and ground state.", "r²SCAN+rVV10 puts Cu's and Ag's filled d levels too high, so such a compound's gap is typically 0.6 to 1.1 eV too narrow, and can close."], "values": {"electron_mass_mₑ": 0.58, "electron_masses_by_direction_mₑ": {"along a": 0.3, "along b": 0.77, "along c": 1.6}, "electron_density_of_states_mass_mₑ": 0.7, "effective_density_of_conduction_states_at_300_K_per_cm3": 1.5e+19, "conduction_bottom_at": "zone-boundary point k = (0, 1, 0)", "distance_to_the_next_conduction_band_eV": 0.02, "hole_mass_mₑ": 3.4, "hole_masses_by_direction_mₑ": {"along a": 2.0, "along c": 3.1, "along b": 17}, "hole_density_of_states_mass_mₑ": 5.6, "effective_density_of_valence_states_at_300_K_per_cm3": 3.4e+20, "valence_top_at": "near k = (0, 1, 0.44)", "distance_to_the_next_valence_band_eV": 0.0}, "structure": {"cell": {"a": 4.317, "b": 15.162, "c": 14.371}, "sites": [["Cs", "4c", 0, 0.0964, 0.25], ["La", "8f", 0, 0.3528, 0.0654], ["Cu", "4c", 0, 0.8238, 0.25], ["Te", "4a", 0, 0, 0], ["S", "4c", 0, 0.4058, 0.25], ["S", "8f", 0, 0.2606, 0.6137]], "relaxed_in": "r²SCAN+rVV10", "starting_structure": "a calculated one from the Open Quantum Materials Database"}, "ground_state": {"method": "r²SCAN+rVV10", "program": "dft", "energy_above_hull_meV_per_atom": 12, "magnetic_order": "none"}, "run_times": {"this_property": ["r²SCAN+rVV10 single point with band energies, 6 runs (16 atoms, 24 k-points): from 17 s (bands at 140 k-points) to 49 s (bands at 320 k-points) on 16 vCPUs, summing to 2.9 min.", "r²SCAN+rVV10 single point with band energies (16 atoms, 24 k-points, bands at 1 k-point): 24 s on 4 vCPUs (Intel Xeon).", "BoltzTraP2, band interpolation and Boltzmann transport (16 atoms, 7 bands, 468 irreducible k-points): 17 s on 4 vCPUs (Intel Xeon).", "Together these used 48 vCPU-minutes."]}}